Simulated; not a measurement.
{"formula": "SrGa2Ge2O8", "space_group": "P2_1/c", "property": "point defect", "of": {"defect": "Si on Ga's site", "site": ["Ga", "4e", 0.069, 0.6934, 0.0532]}, "method": {"name": "r²SCAN supercell at one k-point, searched from several starting structures in PBEsol, corrected for its size, and set against HSE06's band edges", "program": "VASP 6.6.1, with our DFT code for the band edges and the permittivity, and pydefect 0.10.1 for the correction", "known_error": "Twenty donors' levels were 0.15 eV from measured ones on average, but the seven deeper than 0.1 eV were 0.4 off and the worst 1.4; formation energies were 0.5 eV off for Schottky and Frenkel pairs, nearly all in halides, and a like calculation of neutral oxygen vacancies was 0.8 eV off."}, "notes": ["Charges from +1 to −1 were calculated, in a supercell of 104 atoms whose images lie 12.5 Å apart. There, at one mean-value k-point, away from Γ, VASP relaxed twelve defect structures with PBEsol, and then, with r²SCAN, the best at each charge that the defect held. A relaxation stops, often at its first step in the second functional, once it is predicted to gain under 4 meV more in the first or 8 meV in the second, and that gain is counted. One that runs out of steps may have up to 50 meV left. The size correction (after Kumagai and Oba) uses a static permittivity of 7.0 to 7.6 by axis. Of two sites it is on the one that is lowest at a charge of +1, by 0.00 eV in PBEsol. Its other charges were started only there, and on another site its levels may differ.", "The remaining notes are on the crystal's structure and ground state.", "The gap in r²SCAN is typically 20 to 30% too narrow, by our tests."], "caution": "Some of these results are doubtful; see the notes after them.", "structure": {"cell": {"a": 8.592, "b": 9.694, "c": 9.214, "beta": 90.51}, "sites": [["Sr", "4e", 0.2499, 0.0869, 0.1152], ["Ga", "4e", 0.069, 0.6934, 0.0532], ["Ga", "4e", 0.4329, 0.0762, 0.7348], ["Ge", "4e", 0.0618, 0.0799, 0.7428], ["Ge", "4e", 0.4411, 0.6986, 0.0575], ["O", "4e", 0.0166, 0.0789, 0.3089], ["O", "4e", 0.0666, 0.6271, 0.6183], ["O", "4e", 0.0697, 0.1976, 0.6001], ["O", "4e", 0.2448, 0.075, 0.8292], ["O", "4e", 0.2614, 0.6348, 0.0022], ["O", "4e", 0.4243, 0.1981, 0.5843], ["O", "4e", 0.433, 0.6296, 0.6174], ["O", "4e", 0.4809, 0.0917, 0.3055]], "relaxed_in": "r²SCAN", "starting_structure": "a measured one from the Crystallography Open Database"}, "values": {"host_band_gap_eV": 5.15, "stable_charges": null, "transition_levels": [{"charges": "+1/0", "above_valence_band_eV": null, "below_conduction_band_eV": null}, {"charges": "0/-1", "above_valence_band_eV": null, "below_conduction_band_eV": null}], "formation_energy_with_fermi_level_at_valence_band_top_eV": {"+1": -3.4, "0": null, "-1": 6.27}, "formation_energy_with_fermi_level_in_mid_gap_eV": -0.82, "growth_for_these_energies": {"favours_the_defect": "most", "chemical_potentials_from_elements_at_0_K_eV": {"Si": -3.75, "Ga": -1.19}, "in_equilibrium_with": ["elemental Ge", "solid SrGe₄O₉ from the Materials Project", "solid SrGeO₃ from the Materials Project", "solid SrGa₂Si₂O₈ from the Materials Project"]}, "unpaired_electrons": {"+1": 0, "0": 1, "-1": 0}}, "ground_state": {"method": "r²SCAN", "program": "our DFT code", "energy_above_hull_meV_per_atom": 0, "magnetic_order": "none"}, "notes_on_the_results": {"notes": ["Aligned by the mean electrostatic potential, HSE06's valence-band top lies 0.83 eV below r²SCAN's, and its conduction-band bottom 0.37 eV above r²SCAN's, whose gap is 3.94 eV with the supercell's settings. Unless it is said below, a deep level stays put while those edges move, so its depth changes by that edge's shift.", "The charges' crossing (+1/−1) lies 4.83 eV above the valence-band top.", "At a charge of +1, it has 4 O at 1.63 Å, where Ga had 4 O at 1.81 to 1.85 Å. At a charge of −1, it has 4 O at 1.64 Å, where Ga had 4 O at 1.81 to 1.85 Å, and lies 0.4 Å off the site, and one O atom has moved 1.2 Å off its site. At a charge of 0 the defect has the localised electron. 34% of its orbital is on one Ge, with 53% in all on three O nearby. The Ge's 4 bonds to O, of 1.75 to 1.81 Å, lengthen by between 0.06 and 0.15 Å. The Ge moves 0.33 Å relative to those neighbours.", "The following capture's numbers are only for information, and aren't settled, since the energy of one of its two charges isn't. At a charge of 0 the defect can capture a hole from the valence-band top, which frees 4.70 eV. The atoms then move, by 4.8 amu^½ Å in mass-weighted distance, and give 2.28 eV to phonons, so the emission peaks at 2.41 eV. Of that relaxation, 0.34 eV is the correction for the cell's size, mostly for the ions' polarisation beyond it. The motion and its forces are only those within the cell. By the forces that set off that motion, the phonons' mean energy is 52 meV, and so the Huang–Rhys factor is 44. That makes the band 0.81 eV wide at half its height in the cold, and 0.93 eV at 300 K. The two states' parabolas cross 0.64 eV up, which is the classical barrier to capture without light. Any error in HSE06's gap passes into these energies.", "At a charge of −1 the extra electrons spread widely from each of the search's usual starting structures that settled in PBEsol, whose conduction band lies too low. So four distorted starting structures were relaxed again at a k-point where that band lies 0.53 eV higher. The lowest structure that kept those electrons localised was relaxed in r²SCAN at the usual k-point, and kept them there too.", "At a charge of 0 the electron is loosely trapped. In our tests such ones came out up to 1.1 eV deeper than in HSE06, so that charge's energy and levels aren't settled.", "These numbers aren't settled, and are only for information. The charges that came out stable are +1, 0 and −1. With the Fermi level at the valence-band top, the formation energy came out at 1.30 eV at a charge of 0. A localised carrier's energy is from an orbital of the distorted cell without it, and moves with its band edge from r²SCAN to HSE06. Counted from the valence-band top, the runs put the level (+1/0) at 4.70 eV and the level (0/−1) at 4.97 eV.", "O₂ is taken as no richer than at 1000 K and 1 bar, and all else is at 0 K. With the Fermi level less than 3.40 eV above the valence-band top its energy is below zero, so it would form until it had pushed the Fermi level back.", "Only the nearest neighbours are listed, so longer bonds may be left out. HSE06 often makes so wide a gap too narrow, by a few tenths of an eV or, in the widest, by over 2 eV, so levels may lie further from one edge or both than is given, and one just inside the true gap may be missed. The edges' error also passes into the formation energies of charged states, and of those with a shallow or localised carrier."]}, "run_times": {"this_property": ["Our DFT code, r²SCAN single point (52 atoms, 16 k-points): 18 s on 16 vCPUs (AMD EPYC).", "Our DFT code, HSE06 single point (52 atoms, 8 k-points): 2.4 min on 32 vCPUs (AMD EPYC).", "Our DFT code, r²SCAN single point with band energies (52 atoms, 36 k-points, bands at 4 k-points): 25 s on 16 vCPUs (AMD EPYC).", "Our DFT code, r²SCAN DFPT Γ-point phonons, permittivity and Born charges with their ground state (52 atoms, 16 k-points, further k-points of its own for the field's response): 5.2 min on 16 vCPUs (AMD EPYC).", "pydefect, finite-size charge corrections, 18 runs: 1 to 3 s each on 4 vCPUs (AMD EPYC), summing to 36 s.", "Its runs, timed or not, include those on the perfect crystal, and any on an element, but not those behind its hull of competing phases."]}}